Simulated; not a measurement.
{"formula": "AgVSe2", "space_group": "Pbcm", "property": "electric field gradients and quadrupole couplings", "method": {"name": "r²SCAN", "program": "dft", "known_error": "In our tests on 74 crystals, none a known magnet or with a U, 83 quadrupole couplings lay typically 10% from the measured ones, but small ones can be far off, and in four salts with nearly degenerate d orbitals Fe's Mössbauer splittings were mostly 1.6 to 3 times too large."}, "notes": ["The gradients are for atoms at rest. Vzz is the tensor's principal value of largest size. A coupling is the size of eQVzz/h, for the isotope's tabulated quadrupole moment Q (Stone, IAEA, INDC(NDS)-0833, 2021).", "The gradients are those of the magnetic state, whose order, uneven filling of the orbitals or slight distortion can give a site a gradient or an asymmetry that the structure's symmetry forbids. Where it makes a site's atoms differ, the largest is given. An NQR line leaves out the hyperfine field of that order, which would split it.", "The remaining notes are on the crystal's structure and ground state.", "r²SCAN can choose the wrong magnetic order, or give one to a crystal that really has none."], "caution": "Some of these results are doubtful; see the notes after them.", "structure": {"cell": {"a": 3.498, "b": 6.048, "c": 16.023}, "sites": [["Ag", "4c", 0.2405, 0.25, 0], ["V", "4d", 0.255, 0.5656, 0.25], ["Se", "8e", 0.247, 0.2334, 0.1554]], "relaxed_in": "r²SCAN", "starting_structure": "a calculated one from the Alexandria database"}, "values": {"sites": {"Ag": {"Vzz_1e21_V_per_m2": -17.6, "asymmetry": 0.02}, "V": {"Vzz_1e21_V_per_m2": 3.23, "asymmetry": 0.97, "isotope": "51V", "quadrupole_coupling_size_MHz": 4.06, "highest_NQR_line_MHz": 0.781}, "Se": {"Vzz_1e21_V_per_m2": 7.8, "asymmetry": 0.28}}}, "ground_state": {"method": "r²SCAN", "program": "dft", "energy_above_hull_meV_per_atom": 85, "magnetic_order": "antiferromagnetic"}, "notes_on_the_results": {"notes": ["By Löwdin's projections, V's d orbitals hold 3.83 electrons, and dxy + dx²−y² − (dxz + dyz)/2 − dz² is +0.11, with z along the axis of Vzz. These counts move charge from anions to cations, so they compare only between sites with like neighbours, and to about 0.03 electron. A positive imbalance makes Vzz more positive, but uneven p orbitals, which aren't counted, often outweigh it.", "Where the asymmetry is near 1, Vzz's sign and axis say little.", "The remaining notes are on the crystal's structure and ground state.", "The crystal's relaxation began in space group P6_3/mmc with 8 atoms in the primitive cell, and didn't keep that symmetry.", "Another structure of this formula, one built by analogy with a form of AgCrSe₂, in space group Cm, lies 26 meV per atom below the crystal.", "A non-collinear magnetic order, of which none was calculated, is likely to be lower.", "Without a U, the gap in r²SCAN of a compound with moments on an open d shell can be several times too narrow."]}, "run_times": {"this_property": ["r²SCAN single point with electric field gradients (32 atoms, 108 k-points, spin-polarised): 82 s on 16 vCPUs (AMD EPYC).", "r²SCAN single point (32 atoms, 108 k-points, spin-polarised): 1.8 min on 16 vCPUs (AMD EPYC).", "Together these used 50 vCPU-minutes."]}}